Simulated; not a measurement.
{"formula": "SrSeO3", "space_group": "P1", "property": "orbital make-up of the electronic states", "method": {"name": "r²SCAN, with Löwdin's projections of the states", "program": "our DFT code", "known_error": "In our tests on 61 crystals, our DFT code and VASP agreed within 0.05 eV on a centre and 1 point on a share nine times in ten, but another choice of orbitals often changes a share by 10 to 60% of itself, and typically moves a centre by 0.1 eV, or by 0.3 for an early metal's d and 0.7 for a metal's p."}, "notes": ["Our DFT code projects the states on free atoms' orbitals, made orthogonal by Löwdin's method, and our own script averages over energy, so counts and shares are approximate.", "A shell's centre is the mean energy of the middle 80% of its filled states, over all its element's atoms, and its marks are the means around their 10% and 90% points. Its count includes its share of the bonds, so a formally empty shell has one too.", "What a shell has below the lowest energy that is counted, as in the 2s bands of N, O and F, is left out, so its count can be short.", "Energies are from the valence-band top, and states are counted down to −12 eV. A shell may have gaps between its marks, so its centre is a mean and needn't be a level. Weight in a distant band can pull a mark far out, and the centre too.", "The shares of the highest filled and the lowest empty state are means over any states that are degenerate with them. Those within 0.3 eV can differ, since a flatter band nearby can outweigh that state.", "The rest of the states lies in shells that aren't named, such as most elements' outer s, or in no orbital, as between the atoms. Most metals' empty p shells aren't projected on, so their neighbours' counts and shares take in part of that weight.", "The empty d shell of Sr is projected on for the shares, and not for the counts.", "The d shell of Sr is wide enough to take in part of the neighbours' states, so its weight in the filled states can be too high.", "These states are calculated without spin–orbit coupling, which would split Se 4p.", "The remaining notes are on the crystal's structure and ground state.", "The gap in r²SCAN is typically 20 to 30% too narrow, by our tests."], "structure": {"cell": {"a": 5.666, "b": 9.453, "c": 12.168, "alpha": 111.78, "beta": 90.5, "gamma": 89.98}, "sites": [["Sr", "1a", 0, 0, 0], ["Sr", "1a", 0.0171, 0.6605, 0.1503], ["Sr", "1a", 0.0355, 0.9779, 0.4983], ["Sr", "1a", 0.4668, 0.9896, 0.7603], ["Sr", "1a", 0.4926, 0.3104, 0.0854], ["Sr", "1a", 0.5264, 0.0254, 0.2701], ["Se", "1a", 0.0111, 0.7523, 0.6544], ["Se", "1a", 0.0334, 0.3017, 0.268], ["Se", "1a", 0.4642, 0.2394, 0.5548], ["Se", "1a", 0.5195, 0.7834, 0.9842], ["Se", "1a", 0.5309, 0.7005, 0.3278], ["Se", "1a", 0.9825, 0.2705, 0.8669], ["O", "1a", 0.0755, 0.4345, 0.2086], ["O", "1a", 0.1028, 0.8334, 0.7978], ["O", "1a", 0.2128, 0.1918, 0.9179], ["O", "1a", 0.2413, 0.172, 0.1886], ["O", "1a", 0.2414, 0.7939, 0.5839], ["O", "1a", 0.2667, 0.1742, 0.4404], ["O", "1a", 0.2817, 0.8294, 0.0745], ["O", "1a", 0.3022, 0.8166, 0.3244], ["O", "1a", 0.3763, 0.1362, 0.6359], ["O", "1a", 0.5442, 0.5837, 0.1825], ["O", "1a", 0.5401, 0.9404, 0.948], ["O", "1a", 0.7098, 0.1492, 0.4838], ["O", "1a", 0.7496, 0.8289, 0.0835], ["O", "1a", 0.7565, 0.1852, 0.9123], ["O", "1a", 0.7666, 0.8153, 0.3323], ["O", "1a", 0.785, 0.2046, 0.1957], ["O", "1a", 0.8158, 0.8837, 0.6425], ["O", "1a", 0.9756, 0.4505, 0.9619]], "relaxed_in": "r²SCAN", "starting_structure": "a calculated one from the Alexandria database"}, "values": {"filled_shells": {"Se 4p": {"electrons_per_atom": 2.1, "centre_eV": -4.5, "lower_mark_eV": -5.8, "upper_mark_eV": -1.2}, "O 2p": {"electrons_per_atom": 5.0, "centre_eV": -2.22, "lower_mark_eV": -5.3, "upper_mark_eV": -0.5}}, "shares_within_0.3_eV_of_the_valence_band_top_percent": {"O 2p": 73, "Se 4p": 12, "Sr 4d": 3, "the rest": 11}, "shares_within_0.3_eV_of_the_conduction_band_bottom_percent": {"Se 4p": 40, "O 2p": 19, "Sr 4d": 16, "the rest": 25}, "shares_of_the_highest_filled_state_percent": {"O 2p": 71, "Se 4p": 13, "Sr 4d": 4, "the rest": 12}, "shares_of_the_lowest_empty_state_percent": {"Se 4p": 42, "O 2p": 20, "Sr 4d": 13, "the rest": 25}}, "ground_state": {"method": "r²SCAN", "program": "our DFT code", "energy_above_hull_meV_per_atom": 35, "magnetic_order": "none"}, "notes_on_the_results": {"notes": ["The remaining notes are on the crystal's structure and ground state.", "The crystal lies 35 meV per atom above another structure of this formula, a measured one (COD 2213989) in space group P2_1/m."]}, "run_times": {"this_property": ["Our DFT code, r²SCAN single point with density of states, 2 runs (30 atoms, 45 k-points, 350-point k-mesh for the density of states): 4.3 to 5.4 min each on 16 vCPUs (AMD EPYC).", "Of these, the runs added for the analysis of the shells (methods run: r²SCAN) used 69 vCPU-minutes.", "Of these, the runs added for the analysis of the band edges (methods run: r²SCAN) used 86 vCPU-minutes.", "A calculation may also rest on runs that weren't added for it."]}}